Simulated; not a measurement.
{"formula": "Ra2Sc2O5", "space_group": "Pbam", "property": "relaxed structure and formation energy", "method": {"name": "r²SCAN", "program": "dft", "known_error": "On oxides and halides in our tests, it missed measured formation enthalpies by 0.07 eV per atom and volumes by 1% on average."}, "notes": ["A learned potential took the relaxation's first steps, and DFT finished it. No distortion of lower symmetry was looked for, except any that an order of spins or orbitals brings, so the crystal may be unstable against one.", "The values with spin–orbit coupling rest on a further run, with no atom moved. All the others leave it out.", "The hull is built from a list of measured and predicted phases of these elements, in the same method. Most of those were relaxed by a learned potential and then loosely by DFT, which in a few left the potential's cell as it was.", "In our tests the cohesive energies of 22 transition metals missed by 0.4 eV per atom on average, and a compound carries its elements' errors in proportion.", "A label such as O1 counts that element's sites, in the structure's order.", "The formation energy is relative to bcc Ra, hcp Sc (ferromagnetic in r²SCAN, unlike the real metal; the moments lower that metal by about 40 meV per Sc atom) and O₂ molecules.", "Nearly all the compounds of Ra from which the hull is built are copies of like elements' compounds, so a missing competing phase is likelier than usual.", "Radium has no stable isotope, so this crystal is radioactive.", "The gap in r²SCAN is typically 20 to 30% too narrow, by our tests."], "structure": {"cell": {"a": 6.071, "b": 12.024, "c": 4.055}, "sites": [["Ra", "4g", 0.2414, 0.1261, 0], ["Sc", "4h", 0.2244, 0.8654, 0.5], ["O", "2b", 0, 0, 0.5], ["O", "4g", 0.2066, 0.3959, 0], ["O", "4h", 0.0045, 0.745, 0.5]], "relaxed_in": "r²SCAN", "before_relaxation": {"source": "a guess, made by putting other elements into another crystal's structure, with its cell estimated from like compounds, by learned potentials and a fit to DFT's volumes", "space_group": "Pbam", "cell": {"a": 6.047, "b": 12.014, "c": 4.082}, "sites": [["Ra", "4g", 0.2449, 0.126, 0], ["Sc", "4h", 0.229, 0.8679, 0.5], ["O", "2b", 0, 0, 0.5], ["O", "4g", 0.2073, 0.3951, 0], ["O", "4h", 0.006, 0.7462, 0.5]]}}, "values": {"formation_energy_eV_per_atom": -3.323, "energy_above_hull_meV_per_atom": 21, "cohesive_energy_eV_per_atom": 6.12, "band_gap_eV": 2.99, "gap_is_direct": false, "least_direct_gap_eV": 3.17, "density_g_per_cm3": 6.98, "volume_Å3_per_atom": 16.45, "magnetic_order": "none", "formation_energy_with_spin_orbit_eV_per_atom": -3.323, "band_gap_with_spin_orbit_eV": 2.98, "least_direct_gap_with_spin_orbit_eV": 3.17, "dimensions_of_bonding": 3, "is_polar": false, "nearest_neighbours_Å": {"Sc–O": 1.97, "Ra–O": 2.79}, "neighbours": {"Ra": "10 O at 2.79 to 3.26 Å", "Sc": "5 O at 1.97 to 2.16 Å [ScO₅ square pyramid]", "O1": "2 Sc at 2.12 Å (180° apart) and 4 Ra at 2.93 Å", "O2": "2 Sc at 2.10 Å (149° apart) and 4 Ra (2 at 2.79 to 2.84 and 2 at 3.25 to 3.26 Å)", "O3": "2 Sc at 1.97 and 2.16 Å (171° apart) and 4 Ra (2 at 2.92 and 2 at 2.96 Å)"}, "shortest_distances_of_other_pairs_Å": {"Ra–Sc": 3.48}, "lowest_mixture_of_other_formulas": [{"formula": "Ra3Sc4O9", "space_group": "R-3m", "share_of_atoms": 0.593, "formation_energy_eV_per_atom": -3.443, "structure_is_by_analogy": true}, {"formula": "Ra3Sc2O6", "space_group": "I4/mmm", "share_of_atoms": 0.407, "formation_energy_eV_per_atom": -3.2, "structure_is_by_analogy": true}], "energy_above_that_mixture_meV_per_atom": 21}, "notes_on_the_results": {"notes": ["Through its 10 O, Ra shares faces with 5 Ra and 4 Sc, edges with 1 Ra and 4 Sc, and corners with 10 Ra. Through its 5 O, Sc shares faces with 4 Ra, edges with 4 Ra, and corners with 5 Sc (Sc–O–Sc 149 to 180°).", "Another structure of this formula, one built by analogy with a form of Ba₂Sc₂O₅, in space group Pnma, lies 21 meV per atom above the crystal.", "The relaxed crystal is itself among the listed phases, one built by analogy with a form of Ba₂Sc₂O₅.", "No moments survive from a start with parallel spins.", "The band gap is indirect, from the zone-boundary point k = (0.5, 0.5, 0.5) to the zone-boundary point k = (0, 0, 0.5). The least direct gap lies at a point near k = (0.1, 0, 0.5). Here k is in the reciprocal axes of the conventional cell."]}, "run_times": {"relaxation_and_ground_state": ["The learned potential PET-MAD, first guess at the structure, which DFT may not use (18 atoms): 10 s on 4 vCPUs (Intel Xeon).", "r²SCAN single point, 3 runs (18 atoms): from 16 s (24 k-points) to 72 s (32 k-points, spin-polarised) on 4 vCPUs (Intel Xeon), summing to 2.3 min.", "r²SCAN relaxation (18 atoms, 32 k-points, 8 steps): 3.0 min on 4 vCPUs (Intel Xeon).", "r²SCAN single point with band energies (18 atoms, 32 k-points, bands at 74 k-points): 16 s on 16 vCPUs (Intel Xeon).", "r²SCAN single point with band energies (18 atoms, 32 k-points, bands at 30 k-points): 41 s on 4 vCPUs (Intel Xeon).", "r²SCAN+SOC single point with band energies (18 atoms, 24 k-points, bands at 14 k-points): 95 s on 16 vCPUs (Intel Xeon).", "Together these used 54 vCPU-minutes."]}}